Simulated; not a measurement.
{"formula": "BaMgIn11", "space_group": "C2/m", "property": "Bader charges", "method": {"name": "r²SCAN, with Bader's analysis of the density", "program": "our DFT code", "known_error": "In our tests on over 100 crystals, our DFT code's and VASP's mean charges of an element differed by 0.01 e in the median, and by about 0.3 e at most, in perchlorates, where our DFT code's match a calculation with all the electrons."}, "notes": ["Sites are numbered by element in the order of the structure's list, and are given only where an element's atoms differ by 0.05 e or more.", "A Bader charge is not an oxidation state: in a salt it's usually smaller, and in an alloy it also counts how the atoms share the space.", "Our own script averages the atoms' charges, and gives any maximum of the density on a bond between two like atoms of a non-metal or metalloid to those atoms.", "Electrons between the atoms, as in an electride, count as an atom's unless the density has a maximum there."], "values": {"mean_charges_e": {"Ba": 1.27, "Mg": 1.46, "In": -0.25}, "charges_of_unlike_sites_e": {"In1": -0.48, "In2": -0.14, "In3": -0.31, "In4": -0.19}, "mean_basin_volumes_Å3": {"Ba": 30.7, "Mg": 7.8, "In": 29.1}}, "structure": {"cell": {"a": 6.058, "b": 14.241, "c": 8.768, "beta": 108.4}, "sites": [["Ba", "2a", 0, 0, 0], ["Mg", "2d", 0, 0.5, 0.5], ["In", "2c", 0, 0, 0.5], ["In", "4e", 0.25, 0.25, 0], ["In", "8j", 0.1147, 0.3904, 0.2275], ["In", "8j", 0.1964, 0.1777, 0.3605]], "relaxed_in": "r²SCAN", "starting_structure": "a calculated one from the Alexandria database"}, "ground_state": {"method": "r²SCAN", "program": "our DFT code", "energy_above_hull_meV_per_atom": 53, "magnetic_order": "none"}, "run_times": {"this_property": ["Our DFT code, r²SCAN single point with Bader charges (13 atoms, 300 k-points): 23 s on 16 vCPUs (AMD EPYC)."]}}